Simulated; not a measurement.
{"compound": "Ti(C17H29)(C7H7)", "formula": "C24H36Ti", "g_per_mol": 372.4, "ligands_with_charges_guessed_from_their_bond_lengths": {"C17H29": "CC(C)c1c[c-](C(C)C)c(C(C)C)c1C(C)C, bound by 5 C in the start", "C7H7": "C1=CC=C[CH-]C=C1, bound by 7 C in the start"}, "crystal": "This packing is hypothetical. The start is the measured structure of Zr(C17H29)(C7H7) (at 150 K, Glöckner et al., 2012, doi:10.1039/c2dt12132h; COD 7019078), with its Zr replaced by Ti. A real crystal of the compound, if there is one, may pack or join in another way, which would probably make it less volatile. As it's used here, it's in P2_1/c and is made of molecules, with 4 C24H36Ti in a primitive cell.", "method": "Plane-wave PAW DFT in VASP 6.6.1, at 520 eV, without spin–orbit coupling. rev-vdW-DF2 relaxed the crystal, with its cell and in its starting symmetry unless a mode at Γ proved clearly unstable, and the free molecule. r²SCAN-D4, r²SCAN+rVV10 and, in all but the dearest crystals, PBE0-D4 are single points on those structures. The compound is taken to stay this crystal and to evaporate whole: melting, other crystal forms, the loss of a ligand and decomposition weren't calculated, so a value doesn't show that it can be sublimed. Each molecule is in a cube that keeps it over 9 Å from its images, with a dipole correction. The crystal's k-mesh is 2×1×1 for its energies, in a primitive cell of 8.4×14.9×16.3 Å, and repeats over at least 10.5 Å for its relaxation. PBE0's exact exchange is cut off at 7 Å in both phases. No larger or smaller molecule was tried in the vapour. Its vibrations weren't calculated, so it has no vapour pressure, and the crystal's stability is untested.", "known_errors": ["In a check against measurements, rev-vdW-DF2 met our marks for enthalpies and temperatures, but missed our mark for changes between like compounds. They're mostly halides, carbonyls, cyclopentadienyls and β-diketonates, with no amide or alkoxide. Some vibrations, single points and gases' shapes were redone after its first scores.", "On 69 measured crystals the enthalpy's mean error was 13% in rev-vdW-DF2, 13% in r²SCAN-D4, 19% in r²SCAN+rVV10 and 11% in PBE0-D4, with biases of +8%, +3%, +17% and +3%. Part of that is the measurements', as two of one compound differ by 13% on average, in the 39 that have several. In rev-vdW-DF2 the change between 92 like pairs was off by 14 kJ/mol (81% of its mean size), with the right sign in 40 of the 53 changes of 10 kJ/mol or more.", "On 29, the kelvins at which a measured pressure is reached were off by 8%, 12%, 8% and 12%, in that order of methods, and the pressures by a mean 1.0, 1.6, 1.0 and 1.7 powers of ten. For the 16 metal-organics, hypothetical packings included, log10 of the calculated pressure over the measured one averaged +1.2, +1.9, +0.1 and +2.4, and 9 M(acac)3's entropies of sublimation were 12 to 20% too high, which r²SCAN+rVV10's high enthalpies offset.", "Hypothetical packings were off by 24% in 25 enthalpies and 15% in 6 temperatures, in rev-vdW-DF2. The worst temperature, ZrBr4's, was off by -44%.", "A second DFT program, our DFT code, repeated 44 early crystals' static energies on the same structures. It differed by a mean 1.5% in r²SCAN+rVV10, but was always lower in rev-vdW-DF2: by 4 to 7% for compounds with carbon, and by up to 18% for halides.", "In small crystals, 680 eV (six tested) or finer grids (five) moved the static energies by 0.6% at most. Another 3 Å on the least vacuum and the mesh's least repeat (eleven) moved them by up to 0.3%, or 2% in SbI3. A larger cell for the vibrations moved six crystals' entropies by up to 1.6%, and their lowest optical modes by up to 7%, but in 39 whose first cell had forces of over 0.04 eV/Å it moved the entropy by up to 6%, and in 17 of those a low mode by 10 to 58%. ", "For a random 30 early molecules of over 35 atoms, a longer search of the gas's shapes, from another seed, gained at most 0.6 kJ/mol (0.3% of the static energy). "], "spin": {"net_unpaired_electrons": "0", "about": "The lowest that was found in r²SCAN, for the molecule relaxed in each of its lower spins. It's held in both phases, with the crystal's molecules parallel.", "others_in_kJ_per_mol_above_it": {"2": 94}}, "sublimation": [{"change": "Ti(C17H29)(C7H7), crystal → Ti(C17H29)(C7H7), gas", "static_energy_kJ_per_mol": {"rev-vdW-DF2": 135.6, "r²SCAN-D4": 116.3, "r²SCAN+rVV10": 139.2, "PBE0-D4": 108.4, "range": "30.8 kJ/mol, 25% of their mean size"}, "enthalpy_at_298_K_kJ_per_mol_guessed_as_2RT_less": {"rev-vdW-DF2": 130.6, "r²SCAN-D4": 111.4, "r²SCAN+rVV10": 134.2, "PBE0-D4": 103.4, "range": "30.8 kJ/mol, 26% of their mean size"}}], "parts_of_the_first_static_energy_kJ_per_mol": {"parting_the_rigid_molecules_in_rev-vdW-DF2": 140.4, "their_relaxing_in_the_gas_in_rev-vdW-DF2": -4.9, "the_D4_term_of_r²SCAN-D4": 80.2, "the_D4_term_of_PBE0-D4": 124.9}, "in_rev-vdW-DF2": {"mean_bonds_Å": {"relaxed_crystal": {"Ti–C": 2.279}, "gas": {"Ti–C": 2.279}}, "crystal": {"density_g_per_cm3": 1.211, "short_contacts_between_molecules_Å": {"H···H": 2.05, "C···H": 2.66, "C···C": 3.54}, "space_group": "P2_1/c", "hall_symbol": "-P 2ybc", "cell_Å_and_degrees": [14.863, 8.413, 16.341, 90.0, 91.416, 90.0], "fractional_sites": "Ti 0.8274 0.6955 0.7037; C 0.7297 0.0918 0.5112; C 0.8915 0.0386 0.5466; C 0.6769 0.1133 0.8433; C 0.8240 0.9920 0.8889; C 0.5467 0.7899 0.5575; C 0.6334 0.5317 0.5646; C 0.5272 0.8060 0.7914; C 0.6283 0.5752 0.8273; C 0.7973 0.9651 0.5419; C 0.7321 0.9581 0.8480; C 0.6410 0.7138 0.5649; C 0.6001 0.6931 0.7597; C 0.9327 0.6146 0.6189; C 0.9738 0.7121 0.6806; C 0.8692 0.4888 0.6284; C 0.9615 0.7094 0.7669; C 0.8310 0.4303 0.7019; C 0.9053 0.6071 0.8128; C 0.8475 0.4827 0.7838; C 0.7920 0.9633 0.7010; C 0.7662 0.9011 0.6229; C 0.7373 0.8932 0.7619; C 0.6951 0.7882 0.6350; C 0.6771 0.7832 0.7214; H 0.7255 0.1884 0.5567; H 0.6616 0.0434 0.5011; H 0.7518 0.1438 0.4532; H 0.8944 0.1389 0.5901; H 0.9427 0.9517 0.5662; H 0.9095 0.0852 0.4861; H 0.7154 0.2048 0.8109; H 0.6625 0.1584 0.9049; H 0.6127 0.0968 0.8094; H 0.8624 0.8823 0.9009; H 0.8150 0.0538 0.9476; H 0.8654 0.0695 0.8506; H 0.5037 0.7521 0.6079; H 0.5127 0.7545 0.4995; H 0.5507 0.9206 0.5590; H 0.5920 0.4925 0.5113; H 0.6016 0.4853 0.6199; H 0.7000 0.4763 0.5607; H 0.4659 0.7381 0.8056; H 0.5089 0.8970 0.7456; H 0.5498 0.8667 0.8480; H 0.5687 0.5315 0.8594; H 0.6738 0.6304 0.8733; H 0.6632 0.4722 0.8017; H 0.7979 0.8670 0.4967; H 0.6958 0.8727 0.8864; H 0.6766 0.7457 0.5086; H 0.5676 0.6230 0.7103; H 0.9455 0.6486 0.5556; H 0.0134 0.8123 0.6591; H 0.8413 0.4395 0.5716; H 0.9927 0.8078 0.8008; H 0.7769 0.3431 0.6934; H 0.9003 0.6352 0.8778; H 0.8049 0.4300 0.8300; H 0.8454 0.0499 0.7128"}, "gas": {"Ti(C17H29)(C7H7)": {"search": "The learned potential OrbMol-v2 relaxed 40 shaken starts, with any groups turned, and no other isomer tried. DFT relaxed the shape that it has in the crystal's start, and the potential's lowest. They ended within 0.3 kJ/mol. One ring was then turned halfway to its next atom and it was relaxed again, which gained under 0.3 kJ/mol, if anything.", "ligand_atoms_at_bonding_distance": "Ti has 12 C", "dipole_D": 2.57, "structure_Å": "Ti 0.051 -1.111 -0.073; C 2.174 2.430 -2.468; C 3.327 0.284 -1.899; C 1.212 2.173 3.205; C 1.350 -0.320 3.471; C -1.490 3.058 -1.911; C -2.428 0.759 -2.376; C -2.084 2.777 1.812; C -2.874 0.374 1.889; C 1.961 0.949 -2.100; C 0.546 0.828 2.850; C -1.159 1.556 -2.034; C -2.140 1.434 1.056; C 0.920 -2.435 -1.621; C 1.593 -2.678 -0.389; C -0.481 -2.315 -1.861; C 1.038 -2.845 0.913; C -1.551 -2.418 -0.925; C -0.333 -2.830 1.300; C -1.483 -2.650 0.479; C 1.504 0.615 0.452; C 1.064 0.838 -0.884; C 0.397 0.742 1.344; C -0.351 1.089 -0.833; C -0.764 1.035 0.548; H 2.643 2.965 -1.626; H 1.231 2.939 -2.707; H 2.840 2.518 -3.342; H 3.902 0.804 -1.115; H 3.234 -0.771 -1.610; H 3.915 0.339 -2.827; H 2.249 2.191 2.834; H 1.237 2.319 4.297; H 0.681 3.022 2.753; H 0.844 -1.285 3.332; H 1.483 -0.150 4.551; H 2.353 -0.394 3.020; H -2.265 3.236 -1.151; H -1.869 3.446 -2.870; H -0.604 3.645 -1.627; H -2.918 1.205 -3.256; H -3.161 0.758 -1.555; H -2.187 -0.285 -2.610; H -3.103 3.160 1.979; H -1.521 3.533 1.244; H -1.606 2.667 2.797; H -3.837 0.773 2.247; H -2.293 0.060 2.770; H -3.075 -0.522 1.287; H 1.461 0.453 -2.954; H -0.458 0.815 3.303; H -0.491 1.445 -2.907; H -2.763 1.608 0.167; H 1.561 -2.194 -2.471; H 2.681 -2.597 -0.422; H -0.758 -2.003 -2.870; H 1.762 -2.871 1.730; H -2.544 -2.176 -1.309; H -0.526 -2.863 2.374; H -2.430 -2.574 1.014; H 2.525 0.381 0.750"}}}, "run_times": ["r²SCAN single point on a molecule, to choose its spin, in VASP, 4 runs (61 atoms): 97 to 281 s each on 16 vCPUs (AMD EPYC).", "rev-vdW-DF2 relaxation of a molecule in VASP, 4 runs (61 atoms): 1,272 to 3,922 s each on 16 vCPUs (AMD EPYC).", "rev-vdW-DF2 relaxation of a crystal and its cell in VASP (244 atoms): 6,110 s on 32 vCPUs (AMD EPYC).", "single points on a crystal, up to r²SCAN+rVV10, in VASP (244 atoms): 554 s on 32 vCPUs (AMD EPYC).", "single points on a crystal, up to PBE0, in VASP (244 atoms): 1,952 s on 32 vCPUs (Intel Xeon).", "rev-vdW-DF2 single point on a molecule in its crystal's shape, in VASP (61 atoms): 160 s on 16 vCPUs (AMD EPYC).", "a search of a molecule's shapes, with the learned potential OrbMol-v2 (61 atoms): 457 s on 8 vCPUs (AMD EPYC).", "single points on a molecule, up to r²SCAN+rVV10, in VASP (61 atoms): 709 s on 16 vCPUs (AMD EPYC).", "single points on a molecule, up to PBE0, in VASP (61 atoms): 1,245 s on 16 vCPUs (AMD EPYC)."]}